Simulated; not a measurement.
{"formula": "AgMgAlF6", "space_group": "P-31c", "property": "band gap", "method": {"name": "HSE06, without phonons or spin–orbit coupling, but for the values that name the coupling", "program": "dft", "known_error": "In our tests on ten ionic halides to which it gave 4 to 6 eV, HSE06 was 1.1 to 2.6 eV narrower than the measured band gap."}, "structure": {"cell": {"a": 5.102, "c": 10.316}, "sites": [["Ag", "2b", 0, 0, 0], ["Mg", "2c", "1/3", "2/3", 0.25], ["Al", "2d", "2/3", "1/3", 0.25], ["F", "12i", 0.0253, 0.3874, 0.6517]], "relaxed_in": "r²SCAN", "starting_structure": "a calculated one from the Alexandria database"}, "values": {"band_gap_eV": 5.14, "gap_type": "direct", "valence_top_at": "Γ", "conduction_bottom_at": "Γ", "least_direct_gap_eV": 5.14, "band_gap_with_spin_orbit_eV": 5.05}, "ground_state": {"method": "r²SCAN", "program": "dft", "energy_above_hull_meV_per_atom": 39, "band_gap_eV": 3.54, "magnetic_order": "none"}, "notes_on_the_results": {"notes": ["The gap with spin–orbit coupling is HSE06's, less the 0.09 eV that the coupling takes from the gap in r²SCAN on this structure."]}, "run_times": {"this_property": ["HSE06 single point with band energies (18 atoms, 32 k-points, bands at 2 k-points): 17 s on 16 vCPUs (AMD EPYC).", "r²SCAN+SOC single point with band energies (18 atoms, 48 k-points, with a search for the band edges over many further k-points): 13 s on 16 vCPUs (AMD EPYC).", "Together these used 8.0 vCPU-minutes.", "Of these, the runs added for a study of the band edges with spin–orbit coupling (methods run: r²SCAN+SOC) used 3.5 vCPU-minutes.", "A calculation may also rest on runs that weren't added for it."]}}